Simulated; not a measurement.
{"formula": "Ba2NiRh2", "space_group": "Immm", "property": "magnetic moments under pressure", "method": {"name": "r²SCAN, from cells of slightly less and more volume with the shape and atoms relaxed, at 0 K", "program": "dft", "known_error": "In our tests of r²SCAN on three strongly magnetic metals, the net moment's fall with pressure was within 12% of the measured one in two of them, but three times too small in YFe₂, and in 29 crystals whose d ln m/d ln V was 1 or more, another meta-GGA found no magnetic order in half, and typically differed by a factor of two in the rest."}, "caution": "The crystal's structure or ground state is in some doubt; see the notes after the results.", "structure": {"cell": {"a": 4.432, "b": 5.263, "c": 10.057}, "sites": [["Ba", "4i", 0, 0, 0.3094], ["Ni", "2b", 0, 0.5, 0.5], ["Rh", "4g", 0, 0.2467, 0]], "relaxed_in": "r²SCAN", "starting_structure": "a calculated one from the Alexandria database"}, "values": {"log_moment_slope_with_log_volume": 3.97, "hydrostatic_bulk_modulus_GPa": 60.6}, "ground_state": {"method": "r²SCAN", "program": "dft", "energy_above_hull_meV_per_atom": 76, "magnetic_order": "antiferromagnetic"}, "notes_on_the_results": {"notes": ["With 2% less and more volume (steps of 0.02 in ln V), and the shape and atoms relaxed, in the same magnetic order, the pressure changes by +1.27 and −1.15 GPa, which is a bulk modulus of 60.6 GPa. Each 1% of volume changes a by 0.34%, b by 0.08% and c by 0.58%.", "The integral of the spin density's size, which is 0.17 μB per atom, changes by −7.88% when squeezed and by +8.00% when stretched, so d ln m/d ln V is 3.97.", "The remaining notes are on the crystal's structure and ground state.", "DFT often gives a metal weak moments that the real one lacks, so this one's may not be real.", "The ground state leaves out spin–orbit coupling, which is strong on Rh, and can change or remove the moments, and with them the order and any gap."]}, "run_times": {"this_property": ["r²SCAN relaxation in a fixed cell, 7 runs (10 atoms, 400 k-points, spin-polarised): from 29 s (2 steps) to 1.8 min (3 steps) on 16 vCPUs, summing to 5.4 min."]}}